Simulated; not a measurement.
{"formula": "SrSc2F8", "space_group": "C2/m", "property": "large polarons", "method": {"name": "r²SCAN, by Fröhlich's model and Feynman's solution of it, from the band masses, the Born charges and the vibrations at Γ", "program": "dft", "known_error": "In our tests on six simple semiconductors and halides, the electrons' coupling lay within 20% of the value that follows from measurements in five (listed by Devreese, arXiv:cond-mat/0004497) and was half of it in CuCl (whose measured phonon we took from memory), and holes, edges of d or f bands and compounds of Pb, Bi or Po weren't tested."}, "notes": ["Masses are in electron masses, at the polar phonons' energy from each band edge, and α is the Fröhlich coupling. The model leaves out short-range forces, which can trap a carrier whatever its α.", "Here k is in the reciprocal vectors of the cell that is given.", "The remaining notes are on the crystal's structure and ground state.", "The gap of a halide in r²SCAN is typically 25 to 35% too narrow, by our tests."], "values": {"electron_frohlich_coupling": 10.9, "electron_polaron_binding_meV": null, "electron_polaron_mass_m_e": null, "hole_frohlich_coupling": 10.7, "hole_polaron_binding_meV": null, "hole_polaron_mass_m_e": null, "mean_longitudinal_polar_phonon_meV": 58}, "structure": {"cell": {"a": 6.547, "b": 9.784, "c": 4.026, "beta": 100.07}, "sites": [["Sr", "2a", 0, 0, 0], ["Sc", "4h", 0, 0.3237, 0.5], ["F", "4g", 0, 0.2593, 0], ["F", "4i", 0.3928, 0, 0.2216], ["F", "8j", 0.1894, 0.1388, 0.5674]], "relaxed_in": "r²SCAN", "starting_structure": "a calculated one from the Alexandria database"}, "ground_state": {"method": "r²SCAN", "program": "dft", "energy_above_hull_meV_per_atom": 13, "magnetic_order": "none"}, "notes_on_the_results": {"notes": ["ε∞ is 2.63 and ε₀ is 12.4, and 1/ε∞ − 1/ε₀, as a mean over directions, is 0.299. The longitudinal polar modes that screen most lie between 28 and 71 meV.", "Electrons, at Γ: the conductivity mass is 4.5, and α uses ⟨√m⟩² = 5.5. Summed over the polar modes, α is 10.91, and with a mean phonon of 58 meV the length √(ħ/2mω) is 3.4 Å. The polaron is bound by 904 meV, and its mass is 2700. With the band's anisotropy, the coupling is taken to add to the polaron's mass as α = 14.09 would in a round band. By direction and band, the masses run from about 2.2 to 23 or more, so one mass stands for them only roughly. The polaron's binding and mass count as no value, since so strongly coupled a carrier may well trap itself and hop, which a large polaron's model doesn't describe.", "Holes, at the zone-boundary point k = (0, 1, 0.5): the conductivity mass is 4.8, and α uses ⟨√m⟩² = 5.2. Summed over the polar modes, α is 10.71, and with a mean phonon of 58 meV the length √(ħ/2mω) is 3.6 Å. The polaron is bound by 868 meV, and its mass is 1200. By direction and band, the masses run from about 2.8 to 9.8 or more, so one mass stands for them only roughly. The polaron's binding and mass count as no value, since so strongly coupled a carrier may well trap itself and hop, which a large polaron's model doesn't describe. Another valley at the zone-boundary point k = (0, 1, 0), 0.05 eV further from the gap, is left out."]}, "run_times": {"this_property": ["r²SCAN DFPT Γ-point phonons, permittivity and Born charges with their ground state (11 atoms, 80 k-points, further k-points of its own for the field's response): 18 s on 16 vCPUs (AMD EPYC).", "r²SCAN single point with band energies, 5 runs (11 atoms, 80 k-points): from 6 s (bands at 22 k-points) to 11 s (bands at 105 k-points) on 4 vCPUs (AMD EPYC), summing to 40 s.", "Together these used 7.5 vCPU-minutes."]}}